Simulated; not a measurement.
{"formula": "SnS2", "space_group": "P-3m1", "property": "the optical frequencies, with the atoms that move in each", "method": {"name": "lattice dynamics at Γ, starting from the crystal as relaxed in vdW-DF3-opt2", "program": "VASP 6.6.1", "run_in": "vdW-DF3-opt2", "as_run": ["VASP calculated the vibrations at Γ from displacements in vdW-DF3-opt2, for the relaxed crystal."], "in_general": "The harmonic frequencies at the zone centre of the primitive cell are calculated in the ground state's own method and magnetic order, for a metal or an insulator. They leave out the longitudinal shift, anharmonicity and the rest of the zone, so they can't show that a crystal is stable. Against 15 or more crystals' measurements, r²SCAN's and HSE06's highest frequency was typically 2 or 3% off, more if soft. Our DFT code gives the force constants, or VASP the forces on displaced atoms, from which our own scripts take them. The scripts impose the crystal's symmetry and the acoustic sum rule, and find the modes."}, "notes": ["VASP calculated the vibrations at Γ from displacements in vdW-DF3-opt2, for the relaxed crystal."], "values": {"lowest_optical_vibration_at_Γ_in_cm⁻¹": 196, "highest_vibration_at_Γ_without_the_longitudinal_shift_in_cm⁻¹": 328}, "structure": {"cell": {"a": 3.683, "c": 5.83}, "sites": [["Sn", "1a", 0, 0, 0], ["S", "2d", "1/3", "2/3", 0.2541]], "relaxed_in": "vdW-DF3-opt2", "starting_structure": "a measured one from the Crystallography Open Database"}, "notes_on_the_results": {"notes": ["Optical vibrations at Γ in cm⁻¹, each with the element that has the largest share of its kinetic energy: 196 (×2, 65% S), 204 (×2, 100% S), 300 (100% S), 328 (65% S). In a polar crystal these are the transverse frequencies.", "Each element's frequency in cm⁻¹, if one of its atoms moved in every primitive cell, all in step, with the other atoms held, as a root mean square over sites and directions: Sn 147 and S 221. That leaves out the forces between an atom and its own copies, the nearest 3.7 Å away, so an atom that moved alone could be far faster. The root mean square of all the frequencies at Γ, with the three acoustic ones as zero, is 199 cm⁻¹."]}, "run_times": {"this_calculation": ["VASP, vdW-DF3-opt2 forces in one displaced cell for Γ phonons, 3 runs (3 atoms, 288 k-points): 38 to 50 s each on 16 vCPUs (AMD EPYC), summing to 2.2 min."]}}